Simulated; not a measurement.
{"formula": "Gd5Ru2", "space_group": "C2/c", "property": "plasma frequency and Fermi velocity", "method": {"name": "r²SCAN", "program": "The DFT code and BoltzTraP2 26.3.1", "known_error": "In our tests on 28 metals, its plasma frequencies missed the measured ones by 13% in the median and were mostly too high, most of all in the magnets Fe and FeSn, at 1.7 and 2.6 times the measured."}, "notes": ["BoltzTraP2 interpolated the bands from 1188 irreducible k-points. The sums over the Fermi surface are at 300 K, without spin–orbit coupling. The plasma frequency is Drude's, unscreened. All electrons are taken to have one mean free path λ, which isn't calculated. Correlations that make electrons heavier are left out.", "These are the figures of the magnetic order that is given, and can change much with that order.", "The remaining notes are on the crystal's structure and ground state.", "r²SCAN can give a metal moments that are too large, or that the real one lacks, and can choose the wrong order."], "caution": "The crystal's structure or ground state is in some doubt; see the notes after the results.", "structure": {"cell": {"a": 16.092, "b": 6.441, "c": 7.232, "beta": 96.32}, "sites": [["Gd", "4e", 0, 0.0716, 0.25], ["Gd", "8f", 0.0922, 0.3917, 0.9128], ["Gd", "8f", 0.216, 0.0732, 0.3194], ["Ru", "8f", 0.1121, 0.2159, 0.5785]], "relaxed_in": "r²SCAN", "starting_structure": "a calculated one from the Open Quantum Materials Database"}, "values": {"plasma_frequency_eV": 1.95, "rms_fermi_velocity_1e5_m_per_s": 2.26, "resistivity_times_mean_free_path_1e-16_ohm_m2": 31.8, "lowest_plasma_frequency_eV": 1.68, "highest_plasma_frequency_eV": 2.07, "resistivity_times_mean_free_path_along_best_axis_1e-16_ohm_m2": 28.7, "resistivity_times_mean_free_path_along_worst_axis_1e-16_ohm_m2": 39.4, "spin_polarisation_of_current_percent": 2}, "ground_state": {"method": "r²SCAN", "program": "dft", "energy_above_hull_meV_per_atom": 0, "magnetic_order": "ferromagnetic", "kind_of_order_is_decided_in_this_method": false}, "notes_on_the_results": {"notes": ["The plasma frequency is 2.07 eV along b, 2.06 at 2° from c and 1.68 at 2° from the normal to the bc plane, with a root mean square of 1.95.", "The resistivity times λ is 28.7 × 10⁻¹⁶ Ω m² at 3° from c, 29.2 along b and 39.4 at 3° from the normal to the bc plane, with a harmonic mean of 31.8.", "The mean plasma frequency is 1.39 eV for the majority spin and 1.36 eV for the minority spin, which add in squares. In these sums the two spins have 0.49 and 0.26 states per eV and atom, with root-mean-square velocities of 2.00 and 2.68 × 10⁵ m/s. With one relaxation time, the current's spin polarisation is 2%, in favour of the majority spin.", "The remaining notes are on the crystal's structure and ground state.", "The magnetic order is undecided, since the lowest states are too close to rank with confidence."]}, "run_times": {"this_property": ["r²SCAN single point with band energies, 17 runs (14 atoms, 240 k-points, spin-polarised): from 51 s (bands at 58 k-points) to 2.5 min (bands at 160 k-points) on 16 vCPUs (AMD EPYC), summing to 29 min.", "BoltzTraP2, band interpolation and Boltzmann transport, 4 runs (14 atoms): from 3 s (17 bands, 58 irreducible k-points) to 9 s (18 bands, 1,188 irreducible k-points) on 4 vCPUs (AMD EPYC), summing to 20 s.", "Together these used 7.9 vCPU-hours."]}}